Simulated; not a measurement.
{"property": "XPS core-level shifts at a defect", "host": "monoclinic ZrO₂", "formula": "ZrO2", "space_group": "P2_1/c", "defect": "Cl on a site of O next to Mg on a site of Zr", "symbol": "Cl_O–Mg_Zr(-1)", "charge": -1, "series": ["Core-level shifts of Mg in monoclinic ZrO₂", "Core-level shifts of Cl in monoclinic ZrO₂", "Core-level shifts of the host's atoms around a guest on a site of O next to Mg on a site of Zr in monoclinic ZrO₂"], "method": "Every value is calculated by DFT, and not measured, in the plane-wave PAW program VASP 6.6.1. The cell has 144 sites, on a lattice from r²SCAN in our DFT code, with one mean-value k-point, a cutoff of 410 eV and the PAW files Cl_GW, Mg_GW, O and Zr_sv. The start is the lowest state of this charge in an earlier search of many sites, shapes and spins, in r²SCAN and HSE06. Its relaxation is in the meta-GGA r²SCAN, as a closed shell. That state's bonds, charges and core levels are used to choose at most three atoms, within 5.5 Å of the defect. On that structure, r²SCAN, the screened hybrid HSE06 and the GGA PBEsol give each one's binding energy as the difference of two total energies (ΔSCF), without and with a whole core hole. Its electron leaves the cell, the valence electrons relax, and the atoms and the other core electrons are held. The hole has no spin, and there is no spin–orbit coupling. Such an energy holds a constant of the PAW file, so only its shift is given, from a reference in the same supercell. Our own code aligns each cell with the perfect one by its far atoms' core levels, and takes out the potential of a charged defect's images, as Kumagai and Oba's point charges (Phys. Rev. B 89, 195205) in the crystal's calculated static permittivity. Bader charges are from critic2, with the smooth valence density summed in the whole density's basins, so they can differ from all-electron ones. The warm-ups start from neutral atoms' density, which in a charged cell draws a harmless warning from VASP's mixer (BRMIX).", "definitions": "A positive shift is to a higher binding energy. It's that between two peaks of one sample, with one Fermi level, in the limit of few defects. A defect that moves the Fermi level also moves all the peaks together, which isn't counted. A charged defect's own potential is counted, with no screening by free carriers or by a nearby defect of the other sign. The initial-state part is from the Kohn–Sham core level in the ground state, and the screening part is the rest, which is negative where the electrons screen the hole better than at the reference. The final state is the one that an SCF with a closed shell reached, and there are no satellites, widths or intensities. Few atoms lie beside a dilute defect, so a shift doesn't show that its peak could be seen. A small v is a vacancy.", "lab_check": "This method missed its lab check, whose mark was a mean miss of 25%. On 36 shifts of a host's atom with one or two known bonds changed, r²SCAN's mean miss was 0.63 eV, or 56% of the measured shifts' mean size (59% in HSE06 and 52% in PBEsol). Of the 34 that were measured at 0.3 eV or more, it gave 33 the right sign and 1 almost no shift, but it gave the smaller shift of Si–H in silicon the wrong sign. All are lines of O, C, Si, Ge or As, so no metal's line was checked, and none was measured at a lone defect in a bulk crystal. They are of the same bond at a surface, at an interface or in a film, where its strain, screening and charge differ. Our shift was too large in 13 of the 14 where our defect was charged (mostly O–H), and too small in 15 of the 22 where it was neutral. On 6 shifts between two forms of a guest, mostly in heavily doped or implanted samples, r²SCAN's mean miss was 2.55 eV (89%), with every sign right. Most of that miss is from two shifts in SiO₂ between forms of opposite charge, which it made about 2.5 times too large.", "known_error": "In our tests in r²SCAN, a cell about twice as large moved 35 shifts at 16 charged defects by a mean 0.02 eV (1.5% of their mean size) and at most 0.08, and 12 shifts at 6 neutral ones by a mean 0.04 eV (6%) and at most 0.15, at a deep defect in silicon. A cutoff of 600 eV with harder PAW files for the light elements moved 20 shifts by a mean 0.01 eV (0.7%). Like atoms' core levels in the perfect cells differ by up to 0.04 eV, and mostly by under 0.01, so a shift of under 0.1 eV means little. Searching 61 defects again, with three times the random moves, found a lower state at 7 of their 183 stable charges (4%).", "notes": ["A list of an atom's neighbours stops at twelve or fourteen, and may skip mere contacts, so more atoms can lie within its range of lengths.", "In our test on one pair of gas molecules, the frozen core of this PAW file for Mg made the Mg 2p shift 13% larger than all-electron ΔSCF's in PySCF."], "lines": [{"line": "Mg 2p", "atom": "Mg1", "which": "the defect's own Mg", "neighbours_in_r²SCAN": "5 O at 1.95 to 2.24 Å and 1 Cl at 2.32 Å", "Bader_charge_in_r²SCAN_e": 1.68, "against": "the line of Mg_Zr(-2) in the same crystal", "shift_eV": {"r²SCAN": -0.09, "HSE06": -0.09, "PBEsol": -0.09}, "agreement_between_methods": "The three methods agree that it's within 0.1 eV of zero. They span 0.00 eV.", "parts_in_r²SCAN_eV": {"initial_state": 0.07, "screening": -0.16}, "alignment_and_images_included_in_r²SCAN_eV": 0.23, "reference_sites_in_r²SCAN": [{"neighbours": "7 O at 2.02 to 2.52 Å", "Bader_charge_e": 1.71}]}, {"line": "Cl 2p", "atom": "Cl2", "which": "the defect's own Cl", "neighbours_in_r²SCAN": "1 Mg at 2.32 Å, 2 Zr at 2.46 to 2.54 Å and 6 O at 2.70 to 2.96 Å", "Bader_charge_in_r²SCAN_e": -0.72, "against": "the line of Cl_O(+1) in the same crystal", "shift_eV": {"r²SCAN": -0.67, "HSE06": -0.73, "PBEsol": -0.65}, "agreement_between_methods": "The three methods agree on the sign. They span 0.08 eV, or 12% of their mean size.", "parts_in_r²SCAN_eV": {"initial_state": -0.78, "screening": 0.11}, "alignment_and_images_included_in_r²SCAN_eV": -0.41, "reference_sites_in_r²SCAN": [{"neighbours": "5 Zr at 2.43 to 3.29 Å and 9 O at 2.64 to 3.04 Å", "Bader_charge_e": -0.68}]}, {"line": "Zr 3d", "atom": "Zr9", "which": "the Zr whose bonds the defect changes most, or one of several such, which is on or near a site of its own, 2.5 Å from the nearest part of the defect", "neighbours_in_r²SCAN": "6 O at 2.05 to 2.26 Å and 1 Cl at 2.54 Å", "Bader_charge_in_r²SCAN_e": 2.62, "against": "the line of Zr in the perfect crystal", "shift_eV": {"r²SCAN": -0.17, "HSE06": -0.18, "PBEsol": -0.18}, "agreement_between_methods": "The three methods agree on the sign. They span 0.01 eV, or 6% of their mean size.", "parts_in_r²SCAN_eV": {"initial_state": -0.12, "screening": -0.05}, "alignment_and_images_included_in_r²SCAN_eV": -0.18, "reference_sites_in_r²SCAN": [{"neighbours": "7 O at 2.05 to 2.27 Å", "Bader_charge_e": 2.66}]}], "structure_in_r²SCAN": {"shape": "One Mg lies 0.55 Å from a 7-fold site of Zr, with 5 O at 1.95 to 2.24 Å and 1 Cl at 2.32 Å. One Cl lies 0.33 Å from a 3-fold site of O, with 1 Mg at 2.32 Å, 2 Zr at 2.46 to 2.54 Å and 9 O at 2.70 to 3.08 Å. Those two atoms are 2.32 Å apart. The site of O that holds Cl is of kind 2 of 2, which has 3 Zr at 2.05 to 2.16 Å in the perfect crystal.", "largest_force_eV_per_Å": 0.04, "triplet_above_the_closed_shell_at_this_structure_and_k_point_eV": 4.2, "nearest_and_most_shifted_atoms": {"columns": "atom, x, y and z (Å from the defect's middle), Bader charge (e), and initial-state shift (eV; Cl 2p, Mg 2p, O 1s and Zr 3d) from its own site in the perfect crystal, or for one of the defect's own atoms from its reference", "rows": ["Mg1 0.556 0.946 -0.380 +1.68 +0.07", "Cl2 -0.556 -0.946 0.380 -0.72 -0.78", "O3 1.677 2.207 -1.350 -1.38 -0.37", "O4 -1.261 1.731 -0.458 -1.33 -0.65", "O5 1.192 1.995 1.323 -1.39 -0.55", "O6 -0.215 0.019 -2.193 -1.31 -0.62", "O7 2.087 -0.541 -1.049 -1.39 -0.67", "Zr8 -2.664 -2.217 0.358 +2.59 -0.06", "Zr9 0.101 -1.707 2.707 +2.62 -0.12", "O10 1.722 -0.694 1.812 -1.31 -0.66", "O11 -1.705 -2.759 2.234 -1.31 -0.11", "O12 -1.342 -3.655 -0.319 -1.30 -0.06", "O13 -3.139 -0.654 -1.042 -1.36 -0.06", "O14 1.112 -3.246 1.395 -1.36 -0.17", "O15 -1.156 -0.200 3.304 -1.30 -0.09", "Zr16 2.725 3.125 0.365 +2.65 -0.28", "Zr17 -1.975 0.992 -2.280 +2.65 -0.31", "Zr18 -2.431 3.100 0.353 +2.64 -0.37"]}, "references": {"Cl_O(+1)": "One Cl lies 0.68 Å from a 3-fold site of O, with 3 Zr at 2.43 to 2.63 Å and 9 O at 2.64 to 3.04 Å. The site of O that holds Cl is of kind 2 of 2, which has 3 Zr at 2.05 to 2.16 Å in the perfect crystal.", "Mg_Zr(-2)": "One Mg lies on a 7-fold site of Zr, with 7 O at 2.02 to 2.52 Å."}, "primitive_cell_Å": ["5.1534 0.0000 -0.0098", "0.0000 5.2249 0.0000", "-0.8617 0.0000 5.2606"], "supercell_matrix": [[-1, -2, -1], [1, -2, 1], [-2, 1, 1]], "nearest_image_Å": 12.5}, "run_times": ["r²SCAN relaxation in VASP, with core levels and a triplet's single point, 3 runs (144 atoms): 619 to 2,992 s each on 16 vCPUs (AMD EPYC).", "r²SCAN relaxation of the perfect cell in VASP, with core levels and Bader charges (144 atoms): 405 s on 16 vCPUs (AMD EPYC).", "r²SCAN single point in VASP, and its Bader charges in critic2, 4 runs (144 atoms): 195 to 341 s each on 16 vCPUs (AMD EPYC, Intel Xeon).", "r²SCAN single points without a core hole and with each, in VASP, from a semilocal warm-up, 5 runs (144 atoms): 319 to 910 s each on 16 vCPUs (AMD EPYC, Intel Xeon).", "HSE06 single point without a core hole, in VASP, from a semilocal warm-up, 4 runs (144 atoms): 642 to 1,351 s each on 16 vCPUs (AMD EPYC, Intel Xeon).", "HSE06 single point with a core hole, in VASP, from a semilocal warm-up, 8 runs (144 atoms): 714 to 1,559 s each on 16 vCPUs (AMD EPYC, Intel Xeon).", "PBEsol single points without a core hole and with each, in VASP, from a semilocal warm-up, 5 runs (144 atoms): 167 to 523 s each on 16 vCPUs (AMD EPYC, Intel Xeon).", "PBEsol single point without a core hole, in VASP, from a semilocal warm-up (144 atoms): 140 s on 16 vCPUs (AMD EPYC)."]}